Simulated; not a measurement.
{"material": "amorphous Si₄₅B₃₇N₁₈ at 2.664 g/cm³", "family": "covalent amorphous films", "design": {"base": "Si", "second": "N", "second_percent": 18, "third": "B", "third_percent": 37, "fourth": null, "fourth_percent": 0, "packing": 104}, "nominal_atomic_percent": {"B": 37.0, "N": 18.0, "Si": 45.0}, "method": "One cell of this glass, which learned potentials quenched from the melt and DFT then relaxed. One cell's values scatter about the glass's. Springs hindered gas molecules from forming while it was hot, and where there is Si they also hinder any O from bonding to C or H. The density is an input. So fast a quench leaves far more dangling bonds than a real film has, and the composition may really crystallise or unmix. VASP then calculated the cells in r²SCAN+rVV10 at one k-point, without spin. A cell counts as relaxed if no force is over 0.15 eV/Å. A learned potential proposes how the ions follow a strain or a field, and directions in which it slides are pinned. That can leave one cell's modulus a fifth too high. The moduli are Voigt's averages, an upper bound. Neighbours are counted within 0.4 Å of the sum of their covalent radii but not across four-membered rings, and their means are over the atoms other than hydrogen. The mean bond length averages each kind of bond's median, and leaves out bonds to hydrogen. The formation energy is from the elements' crystals and molecules, whose runs had their own cutoff and k-meshes, with no correction. The electrons' responses are plain r²SCAN's. The spectrum is of independent electrons on a finer mesh, with the empty bands raised by HSE06's shift. The index is at 633 nm, from ε∞ in a finite field, with that spectrum's dispersion. A defect's absorption can pull a cell's index below √ε∞.", "check_against_measurements": {"summary": "Against measurements on deposited films, at their measured densities, this method's mean error, and its root-mean-square error in a change, were: Young's modulus 15% high and 31% (9 cases, and 4 with no value); index 31% high and 76% (10 cases, and 7 with no value); dielectric constant κ 4% low and 23% (13 cases, and 1 with no value). Over amorphous materials of all sorts, they were 1% high and 2% for 50 bond lengths, and 1% high and 13% for 53 coordination numbers. The index did no better than predicting no change. No formation energy or thermal conductivity was compared.", "properties": {"Young's modulus": {"bar": "missed, with an error in a change of 31%, against a bar of 22% and 143% for predicting no change", "least_change_taken_as_resolved": "37%"}, "dielectric constant κ": {"bar": "missed, with an error in a change of 23%, against a bar of 15% and 40% for predicting no change", "least_change_taken_as_resolved": "27%"}, "mean bond length": {"bar": "missed, with an error in a change of 2.7% among films, against a bar of 2% and 22% for predicting no change", "least_change_taken_as_resolved": "4%"}, "mean coordination number": {"bar": "missed, with an error in a change of 13% (15% among films), against a bar of 10% and 69% for predicting no change", "least_change_taken_as_resolved": "17%"}}, "failed": {"refractive index": "an error in a change of 76%, against a bar of 3.5% and 18% for predicting no change"}}, "atoms_in_the_cell": {"B": 36, "N": 18, "Si": 44}, "density_g_per_cm3": 2.664, "youngs_modulus_gpa": 192.809, "mean_coordination": 4.286, "mean_bond_length_angstrom": 1.936, "formation_energy_ev_per_atom": -0.086, "pressure_gpa": 2.994, "bulk_modulus_gpa": 135.287, "shear_modulus_gpa": 76.362, "failures": [], "structure_from_the_learned_potential": {"cubic_cell_side_angstrom": 10.537, "positions_angstrom": {"B": [[6.667, 5.87, 1.671], [10.305, 1.712, 8.092], [7.052, 4.302, 2.166], [7.239, 9.777, 9.204], [7.938, 2.032, 3.499], [1.222, 1.493, 6.918], [0.368, 5.487, 10.26], [8.758, 4.443, 2.841], [2.867, 2.078, 7.277], [9.354, 2.575, 2.465], [7.909, 1.915, 1.776], [0.448, 0.133, 7.584], [6.248, 9.486, 2.493], [1.312, 4.589, 9.131], [2.587, 1.089, 1.881], [0.21, 9.093, 7.021], [6.556, 2.635, 2.717], [8.298, 8.195, 6.487], [5.247, 6.74, 2.194], [2.437, 5.471, 8.121], [8.57, 3.535, 10.284], [7.415, 3.718, 3.789], [6.526, 0.423, 7.078], [1.426, 3.892, 0.133], [9.502, 3.453, 5.578], [6.099, 5.296, 8.644], [7.014, 3.021, 0.864], [2.428, 10.35, 4.961], [2.037, 8.538, 10.309], [0.529, 4.128, 5.92], [8.514, 3.613, 1.381], [1.009, 6.217, 8.771], [9.075, 3.18, 3.991], [0.93, 0.249, 5.722], [7.291, 6.468, 8.162], [9.049, 0.477, 7.989]], "N": [[8.184, 8.948, 5.226], [9.576, 8.285, 0.359], [4.526, 7.733, 1.248], [7.474, 8.725, 2.305], [7.559, 0.798, 4.194], [8.591, 6.274, 8.718], [5.53, 9.462, 3.786], [8.59, 10.239, 9.09], [10.237, 0.428, 4.809], [7.715, 6.345, 0.789], [9.591, 8.255, 7.16], [5.5, 0.654, 6.049], [6.869, 8.764, 10.168], [6.229, 10.356, 8.324], [5.575, 10.237, 1.442], [5.319, 1.832, 3.214], [8.034, 0.746, 6.836], [7.193, 7.404, 7.007]], "Si": [[7.002, 3.492, 9.05], [10.395, 10.014, 3.189], [1.363, 10.173, 9.427], [0.996, 3.368, 7.639], [5.244, 8.99, 0.258], [2.271, 5.174, 6.06], [9.578, 0.856, 1.449], [9.664, 5.546, 5.678], [10.224, 2.394, 10.049], [7.521, 4.395, 5.613], [9.945, 6.651, 7.731], [5.14, 2.581, 10.485], [3.549, 4.235, 0.421], [4.132, 3.109, 3.872], [2.838, 7.362, 8.96], [3.559, 1.555, 9.059], [5.622, 7.162, 6.206], [3.719, 0.597, 6.231], [1.704, 4.434, 2.068], [5.898, 0.482, 4.377], [5.075, 7.746, 4.024], [9.571, 6.247, 3.456], [0.491, 2.25, 4.991], [2.007, 2.433, 3.225], [8.843, 5.463, 10.241], [4.573, 1.087, 1.676], [8.642, 8.405, 3.593], [2.211, 10.015, 2.994], [8.501, 2.563, 7.209], [5.584, 4.88, 6.793], [8.586, 0.071, 5.284], [2.721, 6.966, 4.55], [4.56, 9.994, 8.821], [4.224, 5.586, 9.251], [0.54, 7.387, 0.352], [3.861, 8.445, 7.243], [3.861, 3.476, 6.138], [1.926, 8.644, 5.964], [1.285, 6.604, 2.699], [1.888, 1.641, 0.143], [4.095, 5.047, 2.564], [7.923, 8.037, 0.764], [9.814, 9.89, 10.269], [2.852, 8.203, 1.53]]}}, "structure_relaxed_by_dft": {"cubic_cell_side_angstrom": 10.537, "positions_angstrom": {"B": [[6.648, 5.864, 1.675], [10.321, 1.718, 7.979], [7.006, 4.284, 2.151], [7.228, 9.784, 9.216], [7.921, 2.039, 3.525], [1.219, 1.447, 6.872], [0.37, 5.494, 10.324], [8.775, 4.367, 2.728], [2.888, 2.1, 7.282], [9.327, 2.6, 2.393], [7.833, 1.868, 1.788], [0.424, 0.102, 7.57], [6.226, 9.507, 2.489], [1.341, 4.578, 9.195], [2.549, 1.092, 1.874], [0.251, 9.073, 6.971], [6.499, 2.634, 2.779], [8.3, 8.19, 6.481], [5.245, 6.74, 2.2], [2.428, 5.473, 8.139], [8.714, 3.544, 10.129], [7.427, 3.726, 3.791], [6.512, 0.426, 7.103], [1.521, 3.997, 0.23], [9.612, 3.436, 5.524], [6.137, 5.304, 8.642], [6.771, 2.934, 1.112], [2.436, 10.368, 4.933], [2.017, 8.524, 10.286], [0.574, 4.153, 5.994], [8.378, 3.501, 1.243], [1.0, 6.211, 8.805], [9.069, 3.19, 3.944], [0.94, 0.152, 5.749], [7.307, 6.49, 8.184], [9.053, 0.47, 7.982]], "N": [[8.168, 8.929, 5.22], [9.568, 8.355, 0.416], [4.486, 7.728, 1.251], [7.448, 8.74, 2.314], [7.538, 0.808, 4.23], [8.613, 6.347, 8.745], [5.507, 9.467, 3.785], [8.582, 10.266, 9.095], [10.227, 0.392, 4.834], [7.717, 6.339, 0.79], [9.633, 8.232, 7.091], [5.476, 0.646, 6.08], [6.858, 8.775, 10.18], [6.214, 10.364, 8.344], [5.53, 10.246, 1.437], [5.261, 1.796, 3.277], [8.026, 0.73, 6.851], [7.201, 7.421, 7.022]], "Si": [[7.117, 3.523, 9.018], [10.358, 9.963, 3.214], [1.295, 10.152, 9.418], [1.222, 3.315, 7.636], [5.228, 8.991, 0.265], [2.32, 5.21, 6.043], [9.504, 0.812, 1.588], [9.638, 5.516, 5.635], [10.47, 2.817, 9.709], [7.501, 4.432, 5.602], [9.961, 6.643, 7.735], [5.163, 2.601, 10.501], [3.552, 4.244, 0.457], [4.094, 3.083, 3.909], [2.876, 7.343, 8.975], [3.599, 1.593, 9.086], [5.644, 7.182, 6.19], [3.695, 0.588, 6.244], [1.703, 4.458, 2.169], [5.873, 0.475, 4.397], [5.084, 7.742, 4.029], [9.557, 6.178, 3.392], [0.48, 2.129, 4.973], [1.988, 2.419, 3.242], [8.846, 5.472, 10.243], [4.535, 1.104, 1.698], [8.623, 8.375, 3.588], [2.174, 10.011, 2.986], [8.545, 2.573, 7.108], [5.576, 4.909, 6.798], [8.558, 0.054, 5.298], [2.766, 6.947, 4.505], [4.542, 10.007, 8.831], [4.279, 5.551, 9.278], [0.503, 7.402, 0.365], [3.91, 8.42, 7.255], [3.889, 3.487, 6.134], [2.006, 8.627, 5.932], [1.259, 6.631, 2.673], [1.878, 1.593, 0.097], [4.105, 5.003, 2.589], [7.909, 8.03, 0.776], [9.773, 9.98, 10.327], [2.829, 8.26, 1.528]]}}, "run_times": ["melt and quenches on learned NEPs in LAMMPS, and an anneal on PET-MAD-S 1.6, 6 runs (98 to 102 atoms): 4,528 to 6,436 s each on 4 vCPUs (AMD EPYC).", "r²SCAN+rVV10 relaxation in VASP, 6 runs (98 to 102 atoms): 361 to 1,093 s each on 16 vCPUs (AMD EPYC, Intel Xeon).", "r²SCAN response to a field in VASP, 3 runs (98 to 102 atoms): 1,039 to 2,110 s each on 16 vCPUs (AMD EPYC, Intel Xeon).", "r²SCAN+rVV10 force constants in VASP, 3 runs (98 to 102 atoms): 548 to 569 s each on 16 vCPUs (AMD EPYC).", "r²SCAN+rVV10 elastic constants in VASP, 6 runs (98 to 102 atoms): 591 to 1,033 s each on 16 vCPUs (AMD EPYC, Intel Xeon).", "HSE06 levels in VASP, 4 runs (98 to 102 atoms): 70 to 97 s each on 16 vCPUs (AMD EPYC, Intel Xeon).", "r²SCAN optical spectrum in VASP, 4 runs (98 to 102 atoms): 279 to 432 s each on 16 vCPUs (AMD EPYC).", "r²SCAN response to a field in VASP, with no result: 65 s on 16 vCPUs (AMD EPYC)."]}